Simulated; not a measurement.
{"formula": "Ba5Bi5O13", "space_group": "C2", "property": "refractive index and optical absorption", "method": {"name": "r²SCAN by independent particles, moved to HSE06's gap, without excitons, local fields, phonons or spin–orbit coupling", "program": "dft", "known_error": "In our tests on 54 crystals with direct gaps over 1.2 eV, it missed the refractive index measured below the gap by 3% on average, while Abbe numbers were about a quarter too high, and absorption near the edge was often only half the measured."}, "notes": ["If p, d or f levels of Bi form a band edge, spin–orbit coupling mixes them, which can brighten a weak or forbidden transition, though not one that parity forbids, and can shrink the spread between polarisations.", "Coordinates of k are in the reciprocal axes of the conventional cell."], "caution": "The crystal's structure or ground state is in some doubt; see the notes after the results.", "structure": {"cell": {"a": 11.173, "b": 5.968, "c": 25.743, "beta": 101.4}, "sites": [["Ba", "4c", 0.0409, 0.0575, 0.1513], ["Ba", "4c", 0.0745, 0.4607, 0.649], ["Ba", "4c", 0.148, 0.9033, 0.4594], ["Ba", "4c", 0.1572, 0.6026, 0.954], ["Ba", "4c", 0.2214, 0.5, 0.2501], ["Bi", "2a", 0, 0.1009, 0], ["Bi", "2b", 0, 0.4258, 0.5], ["Bi", "4c", 0.0746, 0.9826, 0.3012], ["Bi", "4c", 0.1177, 0.5221, 0.8006], ["Bi", "4c", 0.1906, 0.5795, 0.1029], ["Bi", "4c", 0.2265, 0.9309, 0.6059], ["O", "4c", -0.0001, 0.7844, 0.2344], ["O", "4c", 0.0137, 0.2747, 0.2442], ["O", "4c", 0.0883, 1.0002, 0.6683], ["O", "4c", 0.0295, 0.5971, 0.1326], ["O", "4c", 0.1224, 0.8679, 0.0427], ["O", "4c", 0.0773, 0.7048, 0.551], ["O", "4c", 0.1483, 0.2106, 0.5679], ["O", "4c", 0.1074, 0.1165, 0.9423], ["O", "4c", 0.1608, 0.4023, 0.4544], ["O", "4c", 0.1262, 0.3662, 0.039], ["O", "4c", 0.2483, 0.7941, 0.8442], ["O", "4c", 0.1339, 0.6541, 0.3439], ["O", "4c", 0.2302, 0.5102, 0.7432]], "relaxed_in": "r²SCAN", "starting_structure": "a calculated one from the Materials Project"}, "values": {"refractive_index_at_long_wavelengths": 2.46, "electronic_permittivity": 6.07, "refractive_index_at_589_nm": 2.52, "refractive_index_at_589_nm_by_polarisation": {"at 39° from c": 2.38, "along b": 2.53, "at 28° from a": 2.65}, "birefringence_at_long_wavelengths": 0.115, "birefringence_at_589_nm": 0.271, "abbe_number": null, "onset_of_direct_absorption_at_1_per_μm_eV": 1.01, "onset_above_band_gap_eV": 0.02, "onset_of_direct_absorption_at_10_per_μm_eV": 2.62, "direct_absorption_at_589_nm_per_μm": 6.9, "efficiency_of_an_ideal_solar_cell_0.5_μm_thick_by_direct_absorption_percent": 30.0}, "ground_state": {"method": "r²SCAN", "program": "dft", "energy_above_hull_meV_per_atom": 57, "magnetic_order": "none"}, "notes_on_the_results": {"notes": ["Every transition is moved up by 0.35 eV, which makes the least direct gap 0.99 eV, as in HSE06. That is also its band gap.", "The transition across r²SCAN's least direct gap, at the zone-boundary point k = (0, 0, 0.5), is weak: its Kane energy 2|p|²/m is 0.77 eV, as a mean over polarisations. The first transition at that point whose mean Kane energy is 1 eV or more lies 1.95 eV higher.", "Some polarisation reaches 1 per μm at 0.99 eV, and at 1.24 eV all of them do, a spread of 0.25 eV. The first polarisation lies nearly perpendicular to the ab plane and the last at 10° from a, 88° apart.", "Up to 8 eV, the mean ε₂, smoothed by 0.1 eV, has peaks of 5.2 at 4.4 eV and 4.6 at 6.3 eV.", "Light of 589 nm lies above the direct gap, so the index there is the real part of a complex one, which we haven't tested and which can change fast with the wavelength. The mean index doesn't rise from 656 nm to 486, where it is 2.55 and 2.51, so it has no Abbe number.", "Sunlight (AM1.5G) offers 48.9 mA/cm² above the band gap of 0.99 eV, of which a film 500 nm thick on a mirror, with no reflection at its front, absorbs 46.6. With only the radiative loss of a perfect absorber with that gap, a film's efficiency would be 30.0%.", "The onsets share the error of HSE06's gap. In our tests on 27 semiconductors to which it gave under 1 eV, HSE06 missed the measured gap by 0.2 eV on average.", "The remaining notes are on the crystal's structure and ground state.", "The crystal's relaxation moved far from the starting structure.", "The ground state's band edges weren't searched for again with spin–orbit coupling, so its gap with that may be too wide.", "At its size, the gap in r²SCAN is typically 20 to 40% too narrow, by our tests, and can be under half the real one."]}, "run_times": {"this_property": ["HSE06 single point with band energies (46 atoms, 16 k-points, bands at 3 k-points): 1.9 min on 32 vCPUs (AMD EPYC).", "r²SCAN single point with independent-particle optics (46 atoms, 48 k-points, 24-point k-mesh for the optics, 418 bands, k·p interpolation between the k-points): 2.3 min on 16 vCPUs (AMD EPYC).", "r²SCAN single point with independent-particle optics (46 atoms, 48 k-points, 1 k-point for the optics, 112 empty bands): 2.0 min on 16 vCPUs (AMD EPYC).", "Together these used 2.2 vCPU-hours."]}}